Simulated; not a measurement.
{"material": "amorphous SiO₂/largely crystalline HfO₂ with an oxide layer of 75% Ti and 25% C", "family": "dipole layers between amorphous silica and largely crystalline hafnia", "design": {"dopant": "Ti", "codopant": "C", "share": 25}, "added_cations_1e14_per_cm2": {"C": 1.81, "Ti": 5.44}, "method": "Learned potentials made this structure. NEP89 quenched the two films, and PET-MAD relaxed them, and then, with every mass set to 25 u, melted the middle of the stack at 5000 K, held it at 3200 K for 4.5 ps, cooled it to 1400 K in 9 ps and then to 100 K, and relaxed it. r²SCAN at 500 eV (PAW, Γ point, dipole correction) then relaxed it for up to 12 steps, towards 0.12 eV/Å. Atoms tagged 0 stayed where the potentials put them, and those tagged 2 moved as one body. The undoped stacks' and crystalline oxides' values were calculated beforehand in the DFT code, with the same PAW files. A threshold shift is the vacuum step of a blank, which is the same stack with a layer of HfO₂, less this stack's. In trials with C alone, no chain of bonds joined the silica to the hafnia in 12 of 16 cells. The shift of such a cell is that of two separate faces with the oxide between them, and not of a bonded gate stack. About half of the carbon was free CO₂.", "check_against_measurements": "This method missed its check: for six elements, differences between mean shifts were 0.32 V off, where 0.25 was allowed and predicting no change gives 0.44. That supports a large change's direction, and not its size. The other quantities are unchecked. No measured shift was compared for C. Measured with Ti alone, in other stacks: about +0.25 V for 1 nm of its oxide (Maeng et al., Applied Physics Letters 96, 082905, 2010).", "limits": "There is no silicon channel, gate metal or fixed charge, and the layer was put at the interface by hand. The potentials have no explicit long-range electrostatics. PET-MAD's energies favour large dipoles more than r²SCAN's do, so it probably exaggerates differences between layers. The slab's free faces can set its gap. The melt's height is fixed by an assumed volume for each oxide, which the added thickness mostly repeats.", "note": "This is one small glass. Its step scatters from glass to glass by 0.6 to 1.2 V, depending on the layer, so only the mean of many is a prediction. A state's shares are as the DFT code divides it among the atoms, and another division would give other shares.", "zero_of_the_shifts": "The blank only adds HfO₂ to HfO₂, which should shift nothing, yet its vacuum step lies 0.26 ± 0.05 V from that of the stack with no layer, for an unknown cause. So the zero of these shifts is unsure by about that much, and those from the blank were mostly more negative than the measured ones. This layer's mean shift is negative from the blank and positive from the stack with no layer, so the calculation doesn't show which way it moves a threshold.", "threshold_shift_of_all_cells_V": {"mean": -0.143, "standard_error": 0.059, "cells": 124, "mean_from_the_stack_with_no_layer": 0.131}, "r2SCAN": {"vacuum_step_hafnia_less_silica_eV": -1.466, "slab_gap_eV": 3.23, "highest_filled_state_shares": {"O": 0.93, "Si": 0.0, "Hf": 0.01, "Ti": 0.03, "C": 0.04}, "lowest_empty_state_shares": {"O": 0.23, "Si": 0.0, "Hf": 0.02, "Ti": 0.75, "C": 0.0}, "threshold_shift_V": 0.038, "largest_force_left_eV_per_angstrom": 0.113, "dopants": {"C": {"effective_coordination_number": 2.33, "oxygen_bond_angstrom": 1.217, "share_of_its_oxygens_on_Si": 0.0, "share_of_its_oxygens_on_Hf": 0.2}, "Ti": {"effective_coordination_number": 4.27, "oxygen_bond_angstrom": 1.849, "share_of_its_oxygens_on_Si": 0.11, "share_of_its_oxygens_on_Hf": 0.63}}, "Si_O_Si_bridges": 47, "oxygens_on_one_Si": 2, "O_O_bonds": 0}, "structure_from_the_learned_potentials": {"cell_angstrom": [10.5, 10.5, 29.0], "elements": "O Si Si Si O O O Si O O O Si Si O Si O Si Si Si O Si O O Si O O O Si Si O O O O O Si O O Si O O Si O O O O Si O O Si O O O O Si O Si O O O Si Si O O Si O O O O O O O O O O O O O O O Hf O O O Hf O O O Hf O O Hf O Hf O O O O Hf O O O Hf O O Hf O O Hf Hf Hf O O O Hf O Hf O O O O O Hf Hf Hf Hf O O O Hf Hf O O Hf O O O Hf Hf Hf O Hf O O O Ti O O O Ti Ti O O O O O O O O O C O O O O Ti Ti Ti C", "tags": "001111000001101110010001101001100011101001111100110101001111100011011110122121111112121212212111211222211221211221212212121221111222122211212221111111111111111111111111", "positions_angstrom": [[3.377, 3.662, 5.764], [4.443, 4.417, 6.747], [7.156, 6.556, 8.923], [4.021, 2.028, 11.625], [7.668, 6.89, 12.074], [1.593, 6.314, 11.93], [4.053, 10.207, 8.212], [3.452, 9.07, 7.209], [10.32, 10.194, 5.577], [0.429, 7.787, 6.86], [9.6, 4.135, 7.075], [3.675, 8.766, 12.009], [4.848, 10.184, 9.676], [0.727, 4.237, 5.12], [5.035, 3.919, 13.417], [4.486, 3.243, 10.669], [0.99, 7.701, 11.274], [1.226, 7.245, 8.209], [0.24, 4.218, 8.194], [6.9, 6.681, 18.453], [5.361, 7.169, 6.692], [0.87, 9.965, 8.032], [9.397, 2.346, 5.086], [8.458, 8.024, 11.206], [0.802, 1.244, 9.87], [4.699, 8.564, 6.305], [8.19, 1.802, 10.674], [9.644, 3.925, 5.488], [10.428, 0.563, 8.707], [2.074, 8.856, 11.64], [9.082, 10.366, 9.24], [4.219, 6.012, 6.625], [7.773, 5.666, 7.719], [6.551, 6.678, 5.7], [1.301, 2.387, 10.908], [6.077, 4.825, 12.576], [9.862, 3.698, 9.467], [0.819, 9.331, 6.532], [4.854, 2.344, 12.965], [2.749, 7.837, 8.047], [1.814, 3.294, 5.966], [8.236, 7.552, 9.64], [2.431, 1.945, 11.963], [4.265, 0.771, 10.692], [5.688, 3.768, 14.876], [3.196, 5.919, 12.012], [6.019, 4.172, 6.355], [0.948, 5.666, 8.305], [7.863, 0.242, 10.23], [6.428, 0.058, 9.479], [9.992, 1.498, 7.454], [7.918, 9.566, 11.383], [1.41, 1.772, 5.556], [3.528, 4.146, 9.763], [2.364, 9.515, 6.081], [7.235, 5.285, 6.21], [3.985, 7.241, 12.497], [2.001, 3.59, 10.039], [0.766, 7.714, 9.677], [9.16, 3.133, 10.833], [7.17, 5.406, 11.594], [4.112, 3.984, 8.272], [5.928, 7.349, 8.22], [10.37, 1.303, 5.872], [6.599, 5.57, 10.08], [10.47, 2.792, 11.745], [1.483, 3.366, 7.564], [8.849, 9.935, 16.052], [4.573, 8.877, 10.62], [8.377, 4.328, 11.545], [3.57, 5.616, 10.44], [8.346, 4.826, 5.093], [7.983, 2.011, 16.576], [3.34, 5.332, 22.096], [10.339, 0.081, 22.093], [8.659, 9.338, 19.378], [6.839, 7.859, 21.906], [4.823, 3.925, 20.034], [1.654, 3.869, 20.067], [3.406, 7.89, 19.804], [5.124, 6.669, 20.266], [1.596, 1.337, 20.186], [5.275, 6.254, 16.64], [10.34, 3.858, 23.482], [1.587, 9.202, 20.018], [8.588, 2.564, 23.853], [9.834, 4.772, 14.412], [1.589, 1.194, 22.376], [5.137, 9.178, 19.946], [5.088, 7.816, 23.862], [3.34, 3.856, 23.479], [0.163, 8.068, 14.87], [5.091, 1.193, 22.376], [1.614, 6.496, 16.816], [3.481, 6.135, 18.394], [10.358, 6.558, 18.571], [3.338, 2.605, 21.892], [8.566, 0.445, 17.706], [4.98, 1.384, 20.248], [1.593, 5.004, 23.913], [3.339, 0.078, 22.09], [8.589, 6.45, 22.393], [1.589, 2.564, 23.847], [3.354, 1.139, 18.313], [1.449, 5.329, 18.683], [8.59, 10.26, 23.91], [10.34, 5.334, 22.1], [6.962, 8.2, 19.797], [10.338, 9.113, 23.488], [1.703, 10.448, 18.418], [1.702, 6.654, 20.241], [5.089, 2.563, 23.848], [10.332, 2.609, 21.895], [8.655, 5.533, 18.3], [5.09, 5.003, 23.912], [10.311, 8.144, 19.756], [10.33, 7.86, 21.907], [8.587, 7.817, 23.868], [2.603, 3.644, 17.753], [6.838, 2.607, 21.893], [4.825, 10.357, 16.191], [8.589, 1.197, 22.378], [6.644, 2.567, 19.758], [5.092, 6.445, 22.39], [6.841, 3.856, 23.481], [6.761, 0.9, 18.545], [6.476, 8.972, 17.719], [0.435, 8.911, 17.752], [4.989, 10.417, 18.306], [3.34, 9.112, 23.485], [6.841, 5.332, 22.098], [1.591, 10.259, 23.907], [10.452, 2.558, 19.754], [5.088, 10.259, 23.908], [1.587, 7.817, 23.86], [8.591, 5.005, 23.914], [5.435, 5.272, 18.706], [3.298, 2.629, 19.743], [6.84, 9.111, 23.488], [8.587, 1.823, 20.161], [1.59, 6.446, 22.39], [6.84, 0.079, 22.093], [3.337, 7.857, 21.905], [8.591, 6.861, 20.29], [1.295, 8.303, 16.208], [3.933, 9.754, 13.275], [3.205, 7.926, 15.427], [9.978, 7.999, 11.791], [3.584, 9.795, 15.133], [8.873, 8.344, 15.315], [0.108, 2.651, 14.934], [5.707, 3.356, 17.762], [3.178, 4.591, 15.813], [3.317, 9.018, 18.139], [2.984, 2.383, 15.908], [3.604, 4.713, 13.049], [8.589, 7.275, 16.761], [7.076, 8.077, 14.94], [7.398, 4.408, 19.425], [10.227, 3.709, 14.661], [10.428, 1.111, 18.244], [7.806, 4.792, 16.639], [10.149, 4.085, 18.478], [1.986, 10.097, 16.045], [6.811, 3.357, 16.292], [6.675, 7.523, 16.619], [3.422, 6.324, 16.388], [2.93, 3.446, 16.456]]}, "structure_after_r2SCAN": {"cell_angstrom": [10.5, 10.5, 29.0], "elements": "O Si Si Si O O O Si O O O Si Si O Si O Si Si Si O Si O O Si O O O Si Si O O O O O Si O O Si O O Si O O O O Si O O Si O O O O Si O Si O O O Si Si O O Si O O O O O O O O O O O O O O O Hf O O O Hf O O O Hf O O Hf O Hf O O O O Hf O O O Hf O O Hf O O Hf Hf Hf O O O Hf O Hf O O O O O Hf Hf Hf Hf O O O Hf Hf O O Hf O O O Hf Hf Hf O Hf O O O Ti O O O Ti Ti O O O O O O O O O C O O O O Ti Ti Ti C", "tags": "001111000001101110010001101001100011101001111100110101001111100011011110122121111112121212212111211222211221211221212212121221111222122211212221111111111111111111111111", "positions_angstrom": [[3.377, 3.662, 5.764], [4.443, 4.417, 6.747], [7.15, 6.553, 8.92], [4.031, 2.091, 11.599], [7.594, 6.924, 12.063], [1.518, 6.387, 11.883], [4.053, 10.207, 8.212], [3.452, 9.07, 7.209], [10.32, 10.194, 5.577], [0.429, 7.787, 6.86], [9.6, 4.135, 7.075], [3.579, 8.87, 11.971], [4.864, 10.236, 9.65], [0.727, 4.237, 5.12], [4.906, 4.027, 13.356], [4.463, 3.367, 10.708], [0.911, 7.767, 11.232], [1.226, 7.245, 8.209], [0.24, 4.218, 8.194], [6.449, 7.169, 18.382], [5.361, 7.169, 6.692], [0.87, 9.965, 8.032], [9.397, 2.346, 5.086], [8.395, 8.053, 11.203], [0.814, 1.27, 9.842], [4.699, 8.564, 6.305], [8.169, 1.828, 10.673], [9.644, 3.925, 5.488], [10.428, 0.563, 8.707], [1.984, 8.934, 11.584], [9.096, 10.375, 9.274], [4.219, 6.012, 6.625], [7.773, 5.666, 7.719], [6.551, 6.678, 5.7], [1.297, 2.41, 10.888], [6.069, 4.835, 12.585], [9.845, 3.715, 9.465], [0.819, 9.331, 6.532], [4.798, 2.425, 12.978], [2.749, 7.837, 8.047], [1.814, 3.294, 5.966], [8.201, 7.572, 9.639], [2.441, 1.935, 11.914], [4.372, 0.912, 10.607], [5.338, 4.025, 14.889], [3.119, 6.025, 11.933], [6.019, 4.172, 6.355], [0.948, 5.666, 8.305], [7.854, 0.265, 10.226], [6.452, 0.047, 9.428], [9.992, 1.498, 7.454], [7.862, 9.598, 11.386], [1.41, 1.772, 5.556], [3.504, 4.214, 9.749], [2.364, 9.515, 6.081], [7.235, 5.285, 6.21], [3.882, 7.346, 12.478], [1.988, 3.631, 10.036], [0.707, 7.746, 9.639], [9.15, 3.155, 10.836], [7.151, 5.423, 11.591], [4.112, 3.984, 8.272], [5.928, 7.349, 8.22], [10.37, 1.303, 5.872], [6.595, 5.557, 10.071], [10.466, 2.798, 11.73], [1.483, 3.366, 7.564], [8.285, 10.579, 16.009], [4.515, 8.973, 10.618], [8.382, 4.362, 11.564], [3.509, 5.716, 10.363], [8.346, 4.826, 5.093], [7.716, 2.7, 16.742], [2.902, 5.884, 21.979], [9.901, 0.633, 21.976], [8.194, 9.861, 19.254], [6.401, 8.412, 21.788], [4.385, 4.476, 19.961], [1.241, 4.413, 19.941], [2.965, 8.439, 19.684], [4.698, 7.232, 20.158], [1.183, 1.89, 20.085], [4.828, 6.646, 16.546], [9.902, 4.41, 23.364], [1.144, 9.754, 19.921], [8.15, 3.117, 23.736], [9.514, 5.869, 14.158], [1.152, 1.747, 22.258], [4.671, 9.738, 19.818], [4.651, 8.369, 23.744], [2.902, 4.409, 23.361], [-0.302, 8.699, 14.812], [4.654, 1.746, 22.258], [1.185, 7.039, 16.702], [3.052, 6.714, 18.297], [9.95, 7.123, 18.461], [2.9, 3.158, 21.775], [8.183, 1.011, 17.716], [4.555, 1.944, 20.144], [1.156, 5.557, 23.795], [2.902, 0.631, 21.972], [8.152, 7.002, 22.276], [1.151, 3.116, 23.729], [2.932, 1.675, 18.196], [1.026, 5.883, 18.57], [8.152, 10.813, 23.792], [9.903, 5.886, 21.983], [6.467, 8.725, 19.671], [9.901, 9.666, 23.371], [1.282, 11.007, 18.343], [1.264, 7.204, 20.132], [4.652, 3.115, 23.73], [9.894, 3.162, 21.777], [8.234, 6.092, 18.265], [4.652, 5.556, 23.794], [9.871, 8.693, 19.643], [9.893, 8.413, 21.789], [8.149, 8.37, 23.75], [2.228, 4.235, 17.613], [6.4, 3.16, 21.776], [4.42, 10.876, 16.017], [8.151, 1.75, 22.261], [6.225, 3.077, 19.624], [4.654, 6.998, 22.272], [6.403, 4.409, 23.364], [6.304, 1.358, 18.419], [5.893, 9.349, 17.57], [0.004, 9.509, 17.619], [4.544, 10.914, 18.111], [2.902, 9.665, 23.367], [6.404, 5.885, 21.98], [1.153, 10.812, 23.789], [10.041, 3.12, 19.64], [4.651, 10.812, 23.79], [1.149, 8.37, 23.742], [8.154, 5.558, 23.796], [4.975, 5.794, 18.616], [2.889, 3.173, 19.626], [6.402, 9.664, 23.37], [8.169, 2.312, 20.006], [1.152, 6.999, 22.272], [6.403, 0.632, 21.976], [2.9, 8.41, 21.787], [8.159, 7.401, 20.164], [0.897, 8.877, 16.097], [3.798, 9.953, 13.156], [2.826, 8.408, 15.313], [9.914, 8.05, 11.76], [3.235, 10.251, 14.939], [8.429, 8.965, 15.319], [-0.274, 3.786, 14.9], [5.31, 3.865, 17.72], [2.688, 5.125, 15.605], [2.837, 9.552, 18.003], [2.518, 2.915, 15.788], [3.512, 4.795, 12.922], [8.175, 7.909, 16.77], [6.701, 8.506, 14.851], [6.997, 4.913, 19.343], [9.874, 4.826, 14.523], [10.064, 1.692, 18.147], [7.338, 5.483, 16.542], [9.73, 4.652, 18.389], [1.623, 10.6, 15.795], [6.482, 3.922, 16.308], [6.255, 7.898, 16.502], [2.982, 6.824, 16.264], [2.486, 3.998, 16.298]]}, "run_times": ["melt and quench of 2 cells with the learned potential PET-MAD, 64 runs (168 atoms): 2,254 to 6,858 s each on 4 vCPUs (AMD EPYC, Intel Xeon).", "r²SCAN relaxation, 124 runs (168 atoms): 97 to 1,110 s each on 16 vCPUs (AMD EPYC, Intel Xeon).", "HSE06 single point, 4 runs (168 atoms): 434 to 783 s each on 16 vCPUs (AMD EPYC, Intel Xeon)."]}